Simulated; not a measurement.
{"formula": "Y2Ir3CuP4", "space_group": "P-4m2", "property": "optical response and colour of a metal", "method": {"name": "r²SCAN", "program": "dft", "known_error": "In our tests on 21 metals, its reflectance near 633 nm missed the measured one by 4 percentage points in the median, but by 19 to 28 in copper, TiN and AuAl₂, and in an earlier test by 38 in VN."}, "notes": ["The spectrum is that of independent particles, without local fields or spin–orbit coupling. The free electrons' damping isn't calculated, but taken as 0.1 eV. The transitions between bands are smeared by 0.1 eV, and their lifetimes, which would smooth peaks and dips, are left out.", "A reflectance is a flat surface's at normal incidence, and the colour is that of its mirror reflection in daylight. They and ε are means over polarisations. The film is free-standing and has that mean ε, and the sunlight is AM1.5G. The sphere is far smaller than the wavelength, and a value for a range is a mean over photon energy. The dip is the lowest clear local minimum from 390 to 750 nm, and its place is only rough.", "The lowest plasmon is taken as the first energy at which ε₁ rises through zero with an ε₂ under 2, or under 5 if that zero is sharp. The strongest peak of energy loss can lie far higher. Over 8 eV ε₁ often grazes zero, so the plasmon can be many eV wide, and another zero could have counted. Its energy hasn't been tested against measurement."], "structure": {"cell": {"a": 4.132, "c": 9.419}, "sites": [["Y", "2g", 0, 0.5, 0.255], ["Ir", "1a", 0, 0, 0], ["Ir", "2g", 0, 0.5, 0.6139], ["Cu", "1b", 0.5, 0.5, 0], ["P", "1c", 0.5, 0.5, 0.5], ["P", "1d", 0, 0, 0.5], ["P", "2g", 0, 0.5, 0.8638]], "relaxed_in": "r²SCAN", "starting_structure": "a calculated one from the Alexandria database"}, "values": {"unscreened_plasma_energy_of_free_electrons_eV": 4.15, "least_unscreened_plasma_energy_over_polarisations_eV": 2.64, "polarisation_of_plasmon_and_onset": "across c", "lowest_plasmon_eV": 20.21, "interband_onset_eV": null, "reflectance_percent": {"450 nm": 38, "550 nm": 35, "633 nm": 41, "650 nm": 43}, "permittivity_at_633_nm": {"ε1": 0.77, "ε2": 10}, "dip_in_reflectance": {"wavelength_nm": 540, "reflectance_percent": 35}, "interband_ε2": {"0.5 eV": 58, "0.75 eV": 33, "1 eV": 23, "1.25 eV": 21, "1.5 eV": 17, "2 eV": 9.9, "3 eV": 11, "5 eV": 8.6}, "colour_CIELAB": {"L*": 67, "a*": 5, "b*": -2, "C*": 5}, "sunlight_absorbed_by_an_opaque_piece_percent": 48, "daylight_through_a_10_nm_film_percent": 41, "width_of_hyperbolic_range_eV": 0.0, "absorption_of_a_small_sphere_in_water_um2_per_um3": {"400 to 700 nm": 16, "700 to 1350 nm": 7.8}, "mean_interband_ε2_from_800_to_2500_nm": 28}, "ground_state": {"method": "r²SCAN", "program": "dft", "energy_above_hull_meV_per_atom": 101, "magnetic_order": "none"}, "notes_on_the_results": {"notes": ["The free electrons' plasma energy is 4.15 eV (4.7 across c and 2.6 along c). The plasmon is given for light polarised across c, where the crystal conducts best. That polarisation's ε₁ first rises through zero at 1.95 eV, but with an ε₂ of 9.2 that is too damped to count as a plasmon. The lowest zero that is sharp, or has little loss, is the plasmon at 20.21 eV.", "Up to 8 eV, the mean ε₂ of the transitions between bands has a local peak of 12 at 3.3 eV. For light polarised across c, the ε₂ of the transitions between bands is already over 1 at 0.3 eV, the lowest energy that is looked at, so no onset is given. A clear window, in which it stays under 1 just above the plasmon, is looked for only where the plasmon lies under 5 eV.", "At 633 nm, depending on the polarisation, it reflects 41% across c and 43% along c, a contrast of 2 points.", "Between 0.5 and 5 eV, a small sphere of it in water absorbs with its most prominent peak at 1.93 eV, where its cross-section for each volume is 18 μm² per μm³ and ε is −0.29 + 9.3i for the polarisation that absorbs most. By 5 eV that cross-section has risen further, to 47. The sphere's plasmon needs ε₁ near −3.5 and a small ε₂.", "From 0.87 eV to 1.27 eV, ε₁ is negative for one polarisation and positive for another, and that is the widest of several such stretches. But to count as hyperbolic it has to be larger in size than ε₂ in both, and no such range is 0.05 eV wide. Within that stretch it comes nearest at 1.04 eV, where ε is −15 + 22i across c and 7.5 + 31i along c."]}, "run_times": {"this_property": ["r²SCAN single point with independent-particle optics (10 atoms, 384 k-points, 192-point k-mesh for the optics, 132 bands, k·p interpolation between the k-points): 77 s on 4 vCPUs (Intel Xeon)."]}}